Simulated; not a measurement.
{"formula": "Cs3H2I", "space_group": "P-3m1", "property": "band gap", "method": {"name": "HSE06, without phonons or spin–orbit coupling, but for the values that name the coupling", "program": "dft", "known_error": "In our tests on 150 semiconductors to which it gave 1 to 4 eV, HSE06 missed the measured gap by 0.3 eV on average, and was up to about 1 eV too narrow in ionic ones."}, "notes": ["The change that spin–orbit coupling makes to the gap is from HSE06 made self-consistent with it."], "values": {"band_gap_eV": 3.64, "gap_type": "direct", "valence_top_at": "Γ", "conduction_bottom_at": "Γ", "least_direct_gap_eV": 3.64, "band_gap_with_spin_orbit_eV": 3.62, "least_direct_gap_with_spin_orbit_eV": 3.62}, "structure": {"cell": {"a": 4.784, "c": 11.718}, "sites": [["Cs", "1a", 0, 0, 0], ["Cs", "2d", "1/3", "2/3", 0.2834], ["H", "2d", "1/3", "2/3", 0.8584], ["I", "1b", 0, 0, 0.5]], "relaxed_in": "r²SCAN+rVV10", "starting_structure": "a calculated one from the Open Quantum Materials Database"}, "ground_state": {"method": "r²SCAN+rVV10", "program": "dft", "energy_above_hull_meV_per_atom": 46, "band_gap_eV": 2.95, "band_gap_with_spin_orbit_eV": 2.93, "magnetic_order": "none"}, "run_times": {"this_property": ["HSE06 single point with band energies (6 atoms, 50 k-points, bands at 5 k-points): 11 s on 16 vCPUs (Intel Xeon).", "HSE06 single point (6 atoms, 36 k-points): 8 s on 16 vCPUs (Intel Xeon).", "HSE06+SOC single point (6 atoms, 36 k-points): 33 s on 16 vCPUs (Intel Xeon).", "Together these used 14 vCPU-minutes."]}}